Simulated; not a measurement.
{"formula": "NbVGa", "space_group": "Imma", "property": "electric field gradients and quadrupole couplings", "method": {"name": "r²SCAN", "program": "dft", "known_error": "In our tests on 74 crystals, none a known magnet or with a U, 83 quadrupole couplings lay typically 10% from the measured ones, but small ones can be far off, and in four salts with nearly degenerate d orbitals Fe's Mössbauer splittings were mostly 1.6 to 3 times too large."}, "notes": ["The gradients are for atoms at rest. Vzz is the tensor's principal value of largest size. A coupling is the size of eQVzz/h, for the isotope's tabulated quadrupole moment Q (Stone, IAEA, INDC(NDS)-0833, 2021).", "The gradients are those of the magnetic state, whose order, uneven filling of the orbitals or slight distortion can give a site a gradient or an asymmetry that the structure's symmetry forbids. Where it makes a site's atoms differ, the largest is given. An NQR line leaves out the hyperfine field of that order, which would split it."], "caution": "Some of these results are doubtful; see the notes after them.", "structure": {"cell": {"a": 4.909, "b": 5.134, "c": 7.293}, "sites": [["Nb", "4e", 0, 0.25, 0.6271], ["V", "4c", 0.25, 0.25, 0.25], ["Ga", "4a", 0, 0, 0]], "relaxed_in": "r²SCAN", "starting_structure": "a calculated one from the Alexandria database"}, "values": {"sites": {"Nb": {"Vzz_1e21_V_per_m2": -2.15, "asymmetry": 0.46, "isotope": "93Nb", "quadrupole_coupling_size_MHz": 16.7, "highest_NQR_line_MHz": 2.73}, "V": {"Vzz_1e21_V_per_m2": 1.78, "asymmetry": 0.19, "isotope": "51V", "quadrupole_coupling_size_MHz": 2.24, "highest_NQR_line_MHz": 0.477}, "Ga": {"Vzz_1e21_V_per_m2": 9.22, "asymmetry": 0.78, "Vzz_axis": "at 84° to its shortest bond (to V)", "isotope": "69Ga", "quadrupole_coupling_size_MHz": 38.1, "highest_NQR_line_MHz": 20.9}}}, "ground_state": {"method": "r²SCAN", "program": "dft", "energy_above_hull_meV_per_atom": 73, "magnetic_order": "antiferromagnetic"}, "notes_on_the_results": {"notes": ["By Löwdin's projections, Ga's p orbital along the axis of Vzz holds 0.74 electrons, and the two across it 0.95 each on average. These counts move charge from anions to cations, so they compare only between sites with like neighbours, and to about 0.03 electron. In our tests such counts followed large changes of a gradient, but not always those of about 10%.", "At Nb and V, a coarser mesh of k-points may change the gradient by up to a quarter, or by 0.04 × 10²¹ V/m² where it is small.", "The remaining notes are on the crystal's structure and ground state.", "DFT often gives a metal weak moments that the real one lacks, so this one's may not be real."]}, "run_times": {"this_property": ["r²SCAN single point with electric field gradients, 2 runs (12 atoms, spin-polarised): 30 s (490 k-points) and 48 s (972 k-points) on 16 vCPUs (AMD EPYC).", "r²SCAN single point (12 atoms, 500 k-points, spin-polarised): 39 s on 16 vCPUs (AMD EPYC).", "Together these used 31 vCPU-minutes."]}}